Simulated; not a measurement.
{"formula": "GaAlO3", "space_group": "Pna2_1", "property": "Seebeck coefficient against doping and temperature", "of": {"carriers": "electrons"}, "method": {"name": "Boltzmann equation at a constant relaxation time, on r²SCAN's bands with spin–orbit coupling", "program": "The DFT code and BoltzTraP2 26.3.1", "known_error": "In our only tests with gaps over 1 eV in r²SCAN, on three oxides and TiCoSb, whose gaps reach 2.2 eV, it fell short of all 14 measured coefficients, typically by a third. Our checks add no k-points between the lines that a note describes, so a value can occasionally be off by several times what they show, above all where many bands cross near an edge, as in a supercell."}, "notes": ["Each mass is that of one parabolic band with as many electrons and the same conductivity or Seebeck coefficient.", "The values without an axis are for grains of all orientations side by side.", "While one sign of carrier conducts, the coefficient depends on how the relaxation time changes with energy, and not on its length. The second set of values has scattering in proportion to the density of states, which in doped crystals missed measurements by more, nearly always falling short, and sometimes had the wrong sign.", "The highest power factor is sought among the dopings of 10¹⁷ to 10²¹ per cm³ that give the coefficient the carriers' own sign, and leave the Fermi level within 0.5 eV of the gap.", "Doping only moves the Fermi level in the static crystal's bands, which is crude at 10²¹ per cm³. Phonon drag and polarons are left out, and whether the crystal can be so doped or so heated isn't calculated.", "The remaining notes are on the crystal's structure and ground state.", "The gap in r²SCAN is typically 20 to 30% too narrow, by our tests."], "values": {"net_doping_per_cm3": [1e+18, 1e+19, 1e+20, 1e+21], "seebeck_coefficient_microvolt_per_K": {"300 K": [-359, -173, -50, null], "600 K": [-449, -255, -95, null], "900 K": [-503, -307, -132, null]}, "seebeck_coefficient_with_scattering_by_density_of_states_microvolt_per_K": {"300 K": [-314, -134, -29, null], "600 K": [-401, -209, -60, null], "900 K": [-452, -257, -90, null]}, "seebeck_coefficient_by_axis_microvolt_per_K": {"a": {"300 K": [-359, -173, -50, null], "600 K": [-449, -256, -95, null], "900 K": [-503, -308, -132, null]}, "b": {"300 K": [null, null, -50, null], "600 K": [-449, -255, -95, null], "900 K": [-503, -307, -132, null]}, "c": {"300 K": [-358, -173, -50, null], "600 K": [-449, -255, -95, null], "900 K": [-503, -307, -132, null]}}, "conductivity_over_relaxation_time_1e18_per_ohm_m_s": {"300 K": [0.079, 0.78, 7.2, null], "600 K": [0.076, 0.75, 7.1, null], "900 K": [0.073, 0.73, 6.9, null]}, "conductivity_over_relaxation_time_by_axis_1e18_per_ohm_m_s": {"a": {"300 K": [0.079, 0.79, 7.3, null], "600 K": [0.077, 0.76, 7.2, null], "900 K": [0.074, 0.74, 7.0, null]}, "b": {"300 K": [null, null, 7.4, null], "600 K": [0.078, 0.77, 7.3, null], "900 K": [0.075, 0.75, 7.1, null]}, "c": {"300 K": [0.076, 0.75, 7.0, null], "600 K": [0.073, 0.73, 6.8, null], "900 K": [0.071, 0.7, 6.7, null]}}, "fermi_level_above_the_conduction_band_bottom_eV": {"300 K": [-0.04, 0.03, 0.21, null], "600 K": [-0.14, -0.01, 0.2, null], "900 K": [-0.26, -0.07, 0.18, null]}, "conductivity_mass_in_electron_masses": {"300 K": [0.36, 0.36, 0.39, null], "600 K": [0.37, 0.37, 0.4, null], "900 K": [0.38, 0.39, 0.41, null]}, "seebeck_mass_in_electron_masses": {"300 K": [0.35, 0.35, 0.36, null], "600 K": [0.35, 0.36, 0.36, null], "900 K": [0.36, 0.36, 0.37, null]}, "highest_power_factor_over_relaxation_time_1e10_W_per_m_K2_s": {"300 K": 2.4, "600 K": 6.7, "900 K": 12}, "doping_at_that_power_factor_per_cm3": {"300 K": 2e+19, "600 K": 5e+19, "900 K": 1e+20}, "seebeck_coefficient_at_that_power_factor_microvolt_per_K": {"300 K": -136, "600 K": -133, "900 K": -135}, "gap_of_these_bands_eV": 4.17}, "structure": {"cell": {"a": 4.94, "b": 8.513, "c": 9.063}, "sites": [["Ga", "4a", 0.1811, 0.1495, 0], ["Ga", "4a", 0.1848, 0.8421, 0.1862], ["Al", "4a", 0.1787, 0.4659, 0.2016], ["Al", "4a", 0.1888, 0.1576, 0.4093], ["O", "4a", 0.0175, 0.6793, 0.0592], ["O", "4a", 0.0301, 0.3359, 0.0597], ["O", "4a", 0.0372, 0.0126, 0.5605], ["O", "4a", 0.1491, 0.8308, 0.8223], ["O", "4a", 0.1511, 0.5073, 0.7909], ["O", "4a", 0.1685, 0.155, 0.7954]], "relaxed_in": "r²SCAN", "starting_structure": "a calculated one from the Materials Project"}, "ground_state": {"method": "r²SCAN", "program": "dft", "energy_above_hull_meV_per_atom": 30, "magnetic_order": "none"}, "notes_on_the_results": {"notes": ["The bands have a gap of 4.17 eV, against a gap of 4.17 eV without spin–orbit coupling.", "Within 0.3 eV of their bottom, the conduction bands have minima at Γ (one valley).", "The sums count the calculated bands' states within 1.2 eV of the band edges, with BoltzTraP2's limit on the Fermi function's argument (fd._FD_XMAX) set to 60. For the second set, our script finds the mean squared velocity at each energy in bins of 0.005 meV, on up to eight randomly shifted k-meshes.", "BoltzTraP2 interpolated the bands from 281 k-points that symmetry leaves distinct, and misses further points near the edges by about 1 meV. The crystal's lattice planes lie up to 9.1 Å apart, so each k-point near a band edge was put on a line of 12 across the zone, at right angles to those planes. As a check, the sums were repeated with lines of half as many, and with a Fourier series that is smoother from one line to the next, each time with other random shifts. That changes the given tables of Seebeck coefficients and conductivities by 5% or less, with a coefficient's size taken as at least 86 μV/K and at most 500. Any that it changes by over 5%, or doesn't give, is null, as is an axis's coefficient wherever its conductivity is. So is any mass or power factor that rests on one, or itself changes by over 10%, or whose best doping isn't settled.", "A Seebeck coefficient is also null where the Fermi level would lie over 0.5 eV beyond the gap, which wasn't calculated."]}, "run_times": {"this_property": ["r²SCAN+SOC single point with band energies, 3 runs (40 atoms, 24 k-points): from 58 s (bands at 28 k-points) to 95 s (bands at 56 k-points) on 16 vCPUs (AMD EPYC), summing to 3.7 min.", "r²SCAN+SOC single point with band energies, 2 runs (40 atoms, 24 k-points, bands at 99 k-points): 5.2 to 6.5 min each on 16 vCPUs (Intel Xeon).", "BoltzTraP2, band interpolation and Boltzmann transport, 3 runs (40 atoms, 40 bands): from 38 s to 66 s (both of those: 281 irreducible k-points) on 4 vCPUs (AMD EPYC), summing to 2.6 min.", "BoltzTraP2, band interpolation and search for valleys (40 atoms, 40 bands, 89 irreducible k-points): 2 s on 4 vCPUs (Intel Xeon).", "Together these used 4.3 vCPU-hours."]}}